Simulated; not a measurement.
{"formula": "NaHg2O2I", "space_group": "P6_222", "property": "infrared spectrum", "method": {"name": "r²SCAN, from the harmonic vibrations at Γ and the Born charges", "program": "dft", "known_error": "In our tests of r²SCAN on 200 measured infrared and Raman lines of 41 crystals, half of the frequencies were within 1.6% and nine in ten within 7%, soft ones worst, but no intensity was compared with a measurement."}, "notes": ["By symmetry, the optical modes are 2A1 + 7E2, seen in Raman spectra alone; 4A2, seen in infrared spectra alone; 10E1, seen in both Raman and infrared spectra; and 6B1 + 5B2, seen in neither.", "Only a few kinds of bond are examined in naming a mode's motion, so it may also stretch others.", "The lines are at their harmonic, transverse frequencies. Stability away from Γ wasn't calculated. Intensities are areas, averaged over directions and for a mole of the formula as it's written. A relative one has the largest as 100, and is null where symmetry forbids the line. Brackets give the direction of the field that is absorbed. Only the main shares of the kinetic energy are given.", "The values leave out spin–orbit coupling.", "The remaining notes are on the crystal's structure and ground state.", "The gap in r²SCAN is typically 20 to 30% too narrow, by our tests.", "With spin–orbit coupling a gap in r²SCAN is usually too narrow, so it needn't be nearer the real one than the gap without."], "caution": "Some of these results are doubtful; see the notes after them.", "values": {"infrared_active_lines": 14, "strongest_line_cm-1": 593, "its_intensity_km_per_mol": 1036, "total_intensity_km_per_mol": 1840, "highest_polar_longitudinal_frequency_cm-1": 629, "lines": [{"frequency_cm-1": 19, "symmetry": "B2", "relative_intensity": null, "raman_active": false, "kinetic_energy": "Hg 68%, I 21%"}, {"frequency_cm-1": 22, "symmetry": "E1 (⊥ c)", "relative_intensity": 0, "raman_active": true, "kinetic_energy": "Hg 71%, I 23%"}, {"frequency_cm-1": 24, "symmetry": "B1", "relative_intensity": null, "raman_active": false, "kinetic_energy": "Hg 70%, I 26%"}, {"frequency_cm-1": 43, "symmetry": "E2", "relative_intensity": null, "raman_active": true, "kinetic_energy": "Hg 77%, I 20%"}, {"frequency_cm-1": 62, "symmetry": "B1", "relative_intensity": null, "raman_active": false, "kinetic_energy": "I 69%, Hg 27%"}, {"frequency_cm-1": 62, "symmetry": "E2", "relative_intensity": null, "raman_active": true, "kinetic_energy": "Hg 84%, I 15%"}, {"frequency_cm-1": 62, "symmetry": "E1 (⊥ c)", "relative_intensity": 2, "raman_active": true, "kinetic_energy": "I 56%, Hg 33%"}, {"frequency_cm-1": 63, "symmetry": "A2 (∥ c)", "relative_intensity": 3, "raman_active": false, "kinetic_energy": "I 77%, Hg 22%"}, {"frequency_cm-1": 69, "symmetry": "A1", "relative_intensity": null, "raman_active": true, "kinetic_energy": "Hg 100%"}, {"frequency_cm-1": 70, "symmetry": "E1 (⊥ c)", "relative_intensity": 0, "raman_active": true, "kinetic_energy": "Hg 74%, I 22%"}, {"frequency_cm-1": 72, "symmetry": "E2", "relative_intensity": null, "raman_active": true, "kinetic_energy": "I 65%, Hg 35%"}, {"frequency_cm-1": 74, "symmetry": "B1", "relative_intensity": null, "raman_active": false, "kinetic_energy": "Hg 92%"}, {"frequency_cm-1": 85, "symmetry": "E1 (⊥ c)", "relative_intensity": 5, "raman_active": true, "kinetic_energy": "I 76%, Hg 22%"}, {"frequency_cm-1": 88, "symmetry": "B2", "relative_intensity": null, "raman_active": false, "kinetic_energy": "I 78%, Hg 17%"}, {"frequency_cm-1": 113, "symmetry": "B2", "relative_intensity": null, "raman_active": false, "kinetic_energy": "Na 67%, Hg 32%"}, {"frequency_cm-1": 119, "symmetry": "E1 (⊥ c)", "relative_intensity": 2, "raman_active": true, "kinetic_energy": "Na 76%, Hg 16%"}, {"frequency_cm-1": 129, "symmetry": "E1 (⊥ c)", "relative_intensity": 0, "raman_active": true, "kinetic_energy": "Hg 65%, Na 28%"}, {"frequency_cm-1": 131, "symmetry": "A2 (∥ c)", "relative_intensity": 0, "raman_active": false, "kinetic_energy": "Na 83%"}, {"frequency_cm-1": 144, "symmetry": "B1", "relative_intensity": null, "raman_active": false, "kinetic_energy": "Na 74%, O 24%"}, {"frequency_cm-1": 153, "symmetry": "B2", "relative_intensity": null, "raman_active": false, "kinetic_energy": "Hg 71%, Na 22%"}, {"frequency_cm-1": 174, "symmetry": "E1 (⊥ c)", "relative_intensity": 8, "raman_active": true, "kinetic_energy": "O 43%, Na 37%, Hg 20%"}, {"frequency_cm-1": 186, "symmetry": "E1 (⊥ c)", "relative_intensity": 2, "raman_active": true, "kinetic_energy": "O 49%, Na 42%"}, {"frequency_cm-1": 194, "symmetry": "E2", "relative_intensity": null, "raman_active": true, "kinetic_energy": "Na 87%"}, {"frequency_cm-1": 202, "symmetry": "B1", "relative_intensity": null, "raman_active": false, "kinetic_energy": "O 75%, Na 24%"}, {"frequency_cm-1": 264, "symmetry": "A2 (∥ c)", "relative_intensity": 19, "raman_active": false, "kinetic_energy": "O 84%"}, {"frequency_cm-1": 282, "symmetry": "E2", "relative_intensity": null, "raman_active": true, "kinetic_energy": "O 85%"}, {"frequency_cm-1": 428, "symmetry": "E2", "relative_intensity": null, "raman_active": true, "kinetic_energy": "O 100%", "motion": "stretches Hg–O"}, {"frequency_cm-1": 438, "symmetry": "A1", "relative_intensity": null, "raman_active": true, "kinetic_energy": "O 100%", "motion": "stretches Hg–O"}, {"frequency_cm-1": 509, "symmetry": "B2", "relative_intensity": null, "raman_active": false, "kinetic_energy": "O 87%", "motion": "stretches Hg–O"}, {"frequency_cm-1": 511, "symmetry": "E1 (⊥ c)", "relative_intensity": 33, "raman_active": true, "kinetic_energy": "O 87%", "motion": "stretches Hg–O"}, {"frequency_cm-1": 535, "symmetry": "A2 (∥ c)", "relative_intensity": 0, "raman_active": false, "kinetic_energy": "O 100%", "motion": "stretches Hg–O"}, {"frequency_cm-1": 544, "symmetry": "E2", "relative_intensity": null, "raman_active": true, "kinetic_energy": "O 100%", "motion": "stretches Hg–O"}, {"frequency_cm-1": 593, "symmetry": "E1 (⊥ c)", "relative_intensity": 100, "raman_active": true, "kinetic_energy": "O 91%", "motion": "stretches Hg–O"}, {"frequency_cm-1": 593, "symmetry": "B1", "relative_intensity": null, "raman_active": false, "kinetic_energy": "O 91%", "motion": "stretches Hg–O"}]}, "structure": {"cell": {"a": 6.692, "c": 10.117}, "sites": [["Na", "3a", 0, 0, 0], ["Hg", "6f", 0.5, 0, 0.167], ["O", "6j", 0.1497, 0.2994, 0.5], ["I", "3d", 0.5, 0, 0.5]], "relaxed_in": "r²SCAN", "starting_structure": "a measured one from the Crystallography Open Database"}, "ground_state": {"method": "r²SCAN", "program": "dft", "energy_above_hull_meV_per_atom": 0, "magnetic_order": "none"}, "notes_on_the_results": {"notes": ["The Born charges, as means over directions and each element's atoms, are 1.24 for Na, 2.03 for Hg, −1.84 for O and −1.62 for I. A line's dipole needn't follow from the mean Born charges, since their principal values run from 1.31 to 2.94 for Hg, from −2.83 to −1.09 for O and from −1.99 to −1.33 for I.", "The lowest vibration at Γ, at 19 cm⁻¹, is too near zero to tell whether the crystal would distort."]}, "run_times": {"this_property": ["r²SCAN DFPT Γ-point phonons, permittivity and Born charges with their ground state (18 atoms, 48 k-points, further k-points of its own for the field's response): 78 s on 16 vCPUs (AMD EPYC)."]}}